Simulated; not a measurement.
{"formula": "RbPbI3", "space_group": "Pnma", "property": "refractive index and optical absorption", "method": {"name": "r²SCAN+rVV10 by independent particles, moved to HSE06's gap, without excitons, local fields, phonons or spin–orbit coupling", "program": "dft", "known_error": "In our tests on 54 crystals with direct gaps over 1.2 eV, it missed the refractive index measured below the gap by 3% on average, while Abbe numbers were about a quarter too high, and absorption near the edge was often only half the measured."}, "notes": ["If p, d or f levels of Pb and I form a band edge, spin–orbit coupling mixes them, which can shrink the spread between polarisations.", "The onsets share the error of HSE06's gap. In our tests on 56 compounds of Tl, Pb or Bi, HSE06 without spin–orbit coupling missed the measured gap by 0.5 eV on average, and was usually too wide.", "If this is a halide perovskite, its gap with the coupling is far too narrow: in our tests by 0.5 eV with germanium, and in static cubic cells by 1.1 to 2.1 with tin and 1.5 with lead.", "Coordinates of k are in the reciprocal axes of the conventional cell.", "The remaining notes are on the crystal's structure and ground state.", "Without spin–orbit coupling, the gap in r²SCAN+rVV10 of a halide of Tl or Pb is typically about 10% too narrow.", "With spin–orbit coupling a gap in r²SCAN+rVV10 is usually too narrow, so it needn't be nearer the real one than the gap without."], "caution": "Some of these results are doubtful; see the notes after them.", "values": {"refractive_index_at_long_wavelengths": 2.21, "electronic_permittivity": 4.9, "refractive_index_at_589_nm": 2.36, "refractive_index_at_589_nm_by_polarisation": {"along a": 2.32, "along b": 2.4, "along c": 2.35}, "birefringence_at_long_wavelengths": 0.067, "birefringence_at_589_nm": 0.085, "abbe_number": 11, "onset_of_direct_absorption_at_1_per_μm_eV": 3.23, "onset_above_band_gap_eV": 0.1, "onset_of_direct_absorption_at_10_per_μm_eV": 3.85, "direct_absorption_at_589_nm_per_μm": 0, "efficiency_of_an_ideal_solar_cell_0.5_μm_thick_by_direct_absorption_percent": 2.5}, "measured": ["Measured on RbPbI3 (Pnma): electronic permittivity 4.82 (film, refractive index from interference)."], "structure": {"cell": {"a": 10.233, "b": 4.769, "c": 17.35}, "sites": [["Rb", "4c", 0.0866, 0.25, 0.1748], ["Pb", "4c", 0.3342, 0.25, 0.9412], ["I", "4c", 0.1917, 0.25, 0.7847], ["I", "4c", 0.3429, 0.25, 0.5104], ["I", "4c", 0.4722, 0.25, 0.1165]], "relaxed_in": "r²SCAN+rVV10", "starting_structure": "a calculated one from the Materials Project"}, "ground_state": {"method": "r²SCAN+rVV10", "program": "dft", "energy_above_hull_meV_per_atom": 0, "magnetic_order": "none"}, "notes_on_the_results": {"notes": ["Every transition is moved up by 0.38 eV, which makes the least direct gap 3.20 eV, as in HSE06. The band gap in HSE06 is 3.13 eV, and without phonons nothing is absorbed between the two.", "The transition across r²SCAN+rVV10's least direct gap, at a point near k = (0.42, 0, 0), is allowed: its Kane energy 2|p|²/m is 1.05 eV, as a mean over polarisations (2.4 along a, 0.00 along b and 0.75 along c). That is summed over the 2 transitions within about 0.03 eV of the lowest.", "Some polarisation reaches 1 per μm at 3.21 eV, and at 3.43 eV all of them do, a spread of 0.23 eV. By axis, it is first reached at 3.21 eV along a, 3.43 eV along b and 3.26 eV along c.", "Up to 10 eV, the mean ε₂, smoothed by 0.1 eV, has peaks of 11 at 4.9 eV and 4.5 at 7.8 eV.", "Sunlight (AM1.5G) offers 1.3 mA/cm² above the band gap of 3.13 eV, of which a film 500 nm thick on a mirror, with no reflection at its front, absorbs 1.0 by direct transitions. With only the radiative loss of a perfect absorber with that gap, a film's efficiency would be 2.5%.", "Spin–orbit coupling, which is left out, narrows the least direct gap by 0.71 eV, and may move the onsets by as much. The Abbe number would be lower, with the edge so near to blue light. A solar cell's efficiency could be far from this one.", "The remaining notes are on the crystal's structure and ground state.", "The ground state's band edges weren't searched for again with spin–orbit coupling, so its gap with that may be too wide."]}, "run_times": {"this_property": ["HSE06 single point with band energies (20 atoms, 10 k-points, bands at 9 k-points): 45 s on 32 vCPUs (AMD EPYC).", "r²SCAN+rVV10 single point with independent-particle optics (20 atoms, 30 k-points, 288 bands, k·p interpolation between the k-points): 3.7 min on 4 vCPUs (AMD EPYC).", "r²SCAN+rVV10 single point with independent-particle optics (20 atoms, 30 k-points, 1 k-point for the optics, 54 empty bands): 37 s on 16 vCPUs (AMD EPYC).", "Together these used 49 vCPU-minutes."]}}